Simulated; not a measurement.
{"formula": "Ca2MnPuO6", "space_group": "R-3", "property": "band gap", "method": {"name": "HSE06, without phonons or spin–orbit coupling", "program": "dft", "known_error": "We have no test on such magnets, and in our tests on four magnetic dioxides of actinides HSE06 missed the measured gap by 0.3 eV on average."}, "notes": ["Spin–orbit coupling, which is left out, splits a partly filled f shell, and may change this gap markedly.", "Coordinates of k are in the reciprocal axes of the conventional cell.", "The remaining notes are on the crystal's structure and ground state.", "A partly filled 5f shell has several states in r²SCAN, and a calculation can end in one that is up to 0.1 eV per atom above the lowest, with another gap and another ranking of the magnetic orders.", "r²SCAN puts the filled 5f levels of plutonium too high and the empty ones too low, so the real gap may be much wider than r²SCAN's, as it was by 1.5 to 2 eV in our tests of three dioxides.", "r²SCAN+U can choose the wrong magnetic order, or give one to a crystal that really has none."], "caution": "The crystal's structure or ground state is in some doubt; see the notes after the results.", "structure": {"cell": {"a": 5.686, "c": 13.505}, "sites": [["Ca", "6c", 0, 0, 0.2332], ["Mn", "3a", 0, 0, 0], ["Pu", "3b", 0, 0, 0.5], ["O", "18f", 0.0309, 0.4233, 0.7495]], "relaxed_in": "r²SCAN+U (U = 1.7 eV on Mn)", "starting_structure": "a calculated one from the Alexandria database"}, "values": {"band_gap_eV": 2.37, "gap_type": "direct", "valence_top_at": "zone-boundary point k = (0, 0.5, 1)", "conduction_bottom_at": "zone-boundary point k = (0, 0.5, 1)", "least_direct_gap_eV": 2.37, "band_gap_with_spin_orbit_eV": null, "sizes_of_the_largest_moments_within_atomic_spheres_μB": {"Pu": 3.53, "Mn": 2.76}}, "ground_state": {"method": "r²SCAN+U", "program": "dft", "energy_above_hull_meV_per_atom": 91, "band_gap_eV": 0.79, "band_gap_with_spin_orbit_eV": 0.64, "magnetic_order": "ferromagnetic"}, "notes_on_the_results": {"notes": ["Both edges belong to the majority spin.", "HSE06 with spin–orbit coupling isn't set up here for magnets. The change that the coupling makes in r²SCAN+U would leave a gap of 2.22 eV, but what it does to this partly filled shell there needn't hold in HSE06.", "The remaining notes are on the crystal's structure and ground state.", "The ground state's moments on plutonium are the spins alone, without the orbital moments that spin–orbit coupling brings. The real moments on plutonium, and their order, may be quite different, or they may vanish."]}, "run_times": {"this_property": ["HSE06 single point, 2 runs (10 atoms, 4×4×4 k-mesh, spin-polarised): 51 s to 1.7 min each on 16 vCPUs.", "PBEsol+U single point, 2 runs (10 atoms, 3×3×3 k-mesh, spin-polarised): 8 to 10 s each on 4 vCPUs (Intel Xeon).", "PBEsol+U search for the lowest filling of the orbitals (10 atoms, 3×3×3 k-mesh, spin-polarised, light settings): 93 s on 4 vCPUs (Intel Xeon).", "Together these used 48 vCPU-minutes."]}}